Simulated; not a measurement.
{"formula": "NdIrGe2", "space_group": "Immm", "property": "electric field gradients and quadrupole couplings", "method": {"name": "r²SCAN", "program": "our DFT code", "known_error": "These runs use's own PAW data, which differ from the ground state's."}, "notes": ["The gradients are for atoms at rest. Vzz is the tensor's principal value of largest size. A coupling is the size of eQVzz/h, for the isotope's tabulated quadrupole moment Q (Stone, IAEA, INDC(NDS)-0833, 2021). A site's number counts its element's sites in the structure's order.", "Spin–orbit coupling is left out, which can move the gradients at and beside Ir. In our tests it moved some heavy elements' by next to nothing, and Bi's in Bi₂Se₃ by over half.", "In our tests on five metals of lanthanides with 4f in the core, each relaxed in both codes, our DFT code's and VASP's gradients at atoms other than the lanthanide and Pt differed by up to a quarter, and small ones and their asymmetries by more.", "Any hyperfine field from the 4f moments of Nd is left out.", "The remaining notes are on the crystal's structure and ground state.", "Nd is calculated as trivalent, with its 4f electrons held in the core, so their moment and levels are left out. Its PAW file is pslibrary's, regenerated with an added f projector that was set by agreement with VASP.", "The ground state's values with spin–orbit coupling are our DFT code's without it, plus the changes that VASP finds in r²SCAN, since our DFT code can't add it with our PAW files that hold 4f electrons in the core."], "caution": "Some of these results are doubtful; see the notes after them.", "structure": {"cell": {"a": 4.374, "b": 8.95, "c": 16.222}, "sites": [["Nd", "4g", 0, 0.241, 0], ["Nd", "4i", 0, 0, 0.2068], ["Ir", "8l", 0, 0.2469, 0.3536], ["Ge", "4i", 0, 0, 0.4218], ["Ge", "4j", 0.5, 0, 0.0773], ["Ge", "8l", 0, 0.3447, 0.1992]], "relaxed_in": "r²SCAN", "starting_structure": "a calculated one from the Materials Project"}, "values": {"sites": {"Nd1": {"Vzz_1e21_V_per_m2": null}, "Nd2": {"Vzz_1e21_V_per_m2": null}, "Ir": {"Vzz_1e21_V_per_m2": -16.1, "asymmetry": 0.85, "Vzz_axis": "at 40° to its shortest bond (to Ge)", "isotope": "191Ir", "quadrupole_coupling_size_MHz": 318, "highest_NQR_line_MHz": 177}, "Ge1": {"Vzz_1e21_V_per_m2": -15.1, "asymmetry": 0.36, "isotope": "73Ge", "quadrupole_coupling_size_MHz": 71.4, "highest_NQR_line_MHz": 11.8}, "Ge2": {"Vzz_1e21_V_per_m2": -5.73, "asymmetry": 0.62, "isotope": "73Ge", "quadrupole_coupling_size_MHz": 27.2, "highest_NQR_line_MHz": 4.39}, "Ge3": {"Vzz_1e21_V_per_m2": 11.7, "asymmetry": 0.21, "isotope": "73Ge", "quadrupole_coupling_size_MHz": 55.5, "highest_NQR_line_MHz": 9.21}}}, "ground_state": {"method": "r²SCAN", "program": "our DFT code", "energy_above_hull_meV_per_atom": 0, "magnetic_order_without_4f_moments": "none"}, "notes_on_the_results": {"notes": ["In 10²¹ V/m², Vzz comes out as +11.5 (asymmetry 0.65) at Nd1 and −6.44 (asymmetry 0.46) at Nd2. That isn't given as a value, since the 4f electrons are frozen as a round shell, which leaves out their own gradient.", "By Löwdin's projections in our DFT code, Ir's d orbitals hold 8.08 electrons, and dxy + dx²−y² − (dxz + dyz)/2 − dz² is −0.03, with z along the axis of Vzz. These counts move charge from anions to cations, so they compare only between sites with like neighbours, and to about 0.03 electron. A positive imbalance makes Vzz more positive, but uneven p orbitals, which aren't counted, often outweigh it.", "The gradient at Ir is less sure than the known error says.", "At Ge1, Ge2 and Ge3, a coarser mesh of k-points may change the gradient by up to a quarter, or by 0.04 × 10²¹ V/m² where it is small.", "Where the asymmetry is near 1, Vzz's sign and axis say little.", "The remaining notes are on the crystal's structure and ground state.", "Learned potentials relaxed some other structures of this formula and put them higher, and DFT didn't calculate them, so one may still be lower."]}, "run_times": {"this_property": ["Our DFT code, r²SCAN single point with electric field gradients (16 atoms, 648 k-points): 1.8 min on 4 vCPUs (Intel Xeon).", "Our DFT code, r²SCAN single point with electric field gradients on a coarser k-mesh as a check (16 atoms, 288 k-points): 96 s on 4 vCPUs (Intel Xeon).", "Our DFT code, r²SCAN single point (16 atoms, 288 k-points): 21 s on 16 vCPUs (AMD EPYC).", "Together these used 19 vCPU-minutes."]}}